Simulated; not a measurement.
{"formula": "CaLaCuFeO6", "space_group": "Pc", "property": "Bader charges", "method": {"name": "r²SCAN+U (U = 3 eV on Cu and 2.5 eV on Fe), with Bader's analysis of the density", "program": "our DFT code", "known_error": "In our tests on over 100 crystals, our DFT code's and VASP's mean charges of an element differed by 0.01 e in the median, and by about 0.3 e at most, in perchlorates, where our DFT code's match a calculation with all the electrons."}, "notes": ["A Bader charge is not an oxidation state: in a salt it's usually smaller, and in an alloy it also counts how the atoms share the space.", "Our own script averages the atoms' charges, and gives any maximum of the density on a bond between two like atoms of a non-metal or metalloid to those atoms.", "Electrons between the atoms, as in an electride, count as an atom's unless the density has a maximum there.", "The remaining notes are on the crystal's structure and ground state.", "r²SCAN+U can choose the wrong magnetic order, or give one to a crystal that really has none."], "caution": "The crystal's structure or ground state is in some doubt; see the notes after the results.", "values": {"mean_charges_e": {"Ca": 1.62, "La": 2.18, "Cu": 1.34, "Fe": 1.95, "O": -1.18}, "mean_basin_volumes_Å3": {"Ca": 11.5, "La": 16.9, "Cu": 7.7, "Fe": 6.5, "O": 11.7}}, "structure": {"cell": {"a": 5.422, "b": 5.425, "c": 9.363, "beta": 125.32}, "sites": [["Ca", "2a", 0, 0.2105, 0], ["La", "2a", 0.4886, 0.2743, 0.5005], ["Cu", "2a", 0.7416, 0.2518, 0.2497], ["Fe", "2a", 0.2428, 0.2504, 0.7508], ["O", "2a", 0.0584, 0.0233, 0.2824], ["O", "2a", 0.4113, 0.4708, 0.2116], ["O", "2a", 0.4825, 0.0328, 0.7191], ["O", "2a", 0.5595, 0.2594, -0.0058], ["O", "2a", 0.9388, 0.2359, 0.5062], ["O", "2a", 1.0026, 0.459, 0.7887]], "relaxed_in": "r²SCAN+U (U = 3 eV on Cu and 2.5 eV on Fe)", "starting_structure": "a calculated one from the Materials Project"}, "ground_state": {"method": "r²SCAN+U", "program": "our DFT code", "energy_above_hull_meV_per_atom": 47, "magnetic_order": "ferrimagnetic"}, "notes_on_the_results": {"notes": ["The remaining notes are on the crystal's structure and ground state.", "The crystal comes out as a metal with its U, which suits insulators: a U favours moments, and an order of charges or orbitals that would open a gap can be missed."]}, "run_times": {"this_property": ["Our DFT code, r²SCAN+U single point with Bader charges (20 atoms, 392 k-points, spin-polarised): 2.8 min on 16 vCPUs (AMD EPYC)."]}}